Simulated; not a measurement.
{"formula": "Li4Si2H", "space_group": "Cmmm", "property": "Bader charges", "method": {"name": "r²SCAN, with Bader's analysis of the density", "program": "our DFT code", "known_error": "In our tests on over 100 crystals, our DFT code's and VASP's mean charges of an element differed by 0.01 e in the median, and by about 0.3 e at most, in perchlorates, where our DFT code's match a calculation with all the electrons."}, "notes": ["A Bader charge is not an oxidation state: in a salt it's usually smaller, and in an alloy it also counts how the atoms share the space.", "Our own script averages the atoms' charges, and gives any maximum of the density on a bond between two like atoms of a non-metal or metalloid to those atoms.", "Electrons between the atoms, as in an electride, count as an atom's unless the density has a maximum there."], "values": {"mean_charges_e": {"Li": 0.86, "Si": -1.25, "H": -0.93}, "mean_basin_volumes_Å3": {"Li": 3.6, "Si": 31.6, "H": 13.2}}, "structure": {"cell": {"a": 3.746, "b": 11.752, "c": 4.124}, "sites": [["Li", "2a", 0, 0, 0], ["Li", "2c", 0.5, 0, 0.5], ["Li", "4i", 0, 0.3317, 0], ["Si", "4j", 0, 0.1865, 0.5], ["H", "2b", 0.5, 0, 0]], "relaxed_in": "r²SCAN", "starting_structure": "a calculated one from the Open Quantum Materials Database"}, "ground_state": {"method": "r²SCAN", "program": "our DFT code", "energy_above_hull_meV_per_atom": 0, "magnetic_order": "none"}, "run_times": {"this_property": ["Our DFT code, r²SCAN single point with Bader charges (7 atoms, 972 k-points): 9 s on 4 vCPUs (AMD EPYC)."]}}